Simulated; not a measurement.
{"formula": "Zr2CoSi", "space_group": "Pmc2_1", "property": "plasma frequency and Fermi velocity", "method": {"name": "r²SCAN", "program": "The DFT code and BoltzTraP2 26.3.1", "known_error": "In our tests on 28 metals, its plasma frequencies missed the measured ones by 13% in the median and were mostly too high, most of all in the magnets Fe and FeSn, at 1.7 and 2.6 times the measured."}, "notes": ["BoltzTraP2 interpolated the bands from 340 irreducible k-points. The sums over the Fermi surface are at 300 K, without spin–orbit coupling. The plasma frequency is Drude's, unscreened. All electrons are taken to have one mean free path λ, which isn't calculated. Correlations that make electrons heavier are left out.", "These are the figures of the magnetic order that is given, and can change much with that order.", "The remaining notes are on the crystal's structure and ground state.", "r²SCAN puts the magnetic metals Cr, Fe and Co too low in energy beside many of their compounds, so one that has been made can seem unstable, most of all where that element is among its competing phases.", "r²SCAN can give a metal moments that are too large, or that the real one lacks, and can choose the wrong order."], "values": {"plasma_frequency_eV": 1.75, "rms_fermi_velocity_1e5_m_per_s": 2.05, "resistivity_times_mean_free_path_1e-16_ohm_m2": 34.9, "lowest_plasma_frequency_eV": 1.67, "highest_plasma_frequency_eV": 1.84, "resistivity_times_mean_free_path_along_best_axis_1e-16_ohm_m2": 33.0, "resistivity_times_mean_free_path_along_worst_axis_1e-16_ohm_m2": 37.9}, "structure": {"cell": {"a": 3.821, "b": 5.359, "c": 6.826}, "sites": [["Zr", "2a", 0, 0.128, 0], ["Zr", "2b", 0.5, 0.3835, 0.3505], ["Co", "2a", 0, 0.3929, 0.6258], ["Si", "2b", 0.5, 0.1237, 0.7107]], "relaxed_in": "r²SCAN", "starting_structure": "a calculated one from the Open Quantum Materials Database"}, "ground_state": {"method": "r²SCAN", "program": "dft", "energy_above_hull_meV_per_atom": 70, "magnetic_order": "antiferromagnetic"}, "notes_on_the_results": {"notes": ["The plasma frequency is 1.84 eV along a, 1.73 along b and 1.67 along c, with a root mean square of 1.75. On their own k-mesh, these sums have 0.49 states per eV and atom at the Fermi level.", "The resistivity times λ is 33.0 × 10⁻¹⁶ Ω m² along a, 34.1 along b and 37.9 along c, with a harmonic mean of 34.9."]}, "run_times": {"this_property": ["r²SCAN single point with band energies, 5 runs (16 atoms, 360 k-points, spin-polarised): from 60 s (bands at 58 k-points) to 2.3 min (bands at 320 k-points) on 16 vCPUs (AMD EPYC), summing to 8.8 min.", "BoltzTraP2, band interpolation and Boltzmann transport, 3 runs (16 atoms, 20 bands): from 5 s (58 irreducible k-points) to 7 s (340 irreducible k-points) on 4 vCPUs (AMD EPYC), summing to 18 s.", "Together these used 2.4 vCPU-hours."]}}